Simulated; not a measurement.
{"formula": "CsAg2LaBr6", "space_group": "C2/m", "property": "orbital make-up of the electronic states", "method": {"name": "r²SCAN+rVV10, with Löwdin's projections of the states", "program": "our DFT code", "known_error": "In our tests on 61 crystals, our DFT code and VASP agreed within 0.05 eV on a centre and 1 point on a share nine times in ten, but another choice of orbitals often changes a share by 10 to 60% of itself, and typically moves a centre by 0.1 eV, or by 0.3 for an early metal's d and 0.7 for a metal's p."}, "notes": ["Our DFT code projects the states on free atoms' orbitals, made orthogonal by Löwdin's method, and our own script averages over energy, so counts and shares are approximate.", "A shell's centre is the mean energy of the middle 80% of its filled states, over all its element's atoms, and its marks are the means around their 10% and 90% points. Its count includes its share of the bonds, so a formally empty shell has one too.", "Energies are from the valence-band top, and states are counted down to −12 eV, or −17 for Cs 5p, La 5d and Br 4p. A shell may have gaps between its marks, so its centre is a mean and needn't be a level. Weight in a distant band can pull a mark far out, and the centre too.", "The shares of the highest filled and the lowest empty state are means over any states that are degenerate with them. Those within 0.3 eV can differ, since a flatter band nearby can outweigh that state.", "The rest of the states lies in shells that aren't named, such as most elements' outer s, or in no orbital, as between the atoms. At the lowest empty state it is so large that the named shells are a poor description. Most metals' empty p shells aren't projected on, so their neighbours' counts and shares take in part of that weight.", "The empty d shell of Cs isn't projected on, so the other atoms' shares take in part of that weight.", "The d shell of La is wide enough to take in part of the neighbours' states, so its weight in the filled states can be too high.", "The f shell of La is empty in the free atom, so its count is mixed in from other states, and its weight in the filled states depends much on the projection.", "r²SCAN puts the empty f levels of La too low, so their share of the lowest empty states can be too high.", "These states are calculated without spin–orbit coupling, which would split Br 4p and Cs 5p.", "The remaining notes are on the crystal's structure and ground state.", "r²SCAN+rVV10 puts Cu's and Ag's filled d levels too high, so such a compound's gap is typically 1 to 2 eV too narrow, and can close."], "structure": {"cell": {"a": 9.367, "b": 11.117, "c": 7.102, "beta": 92.96}, "sites": [["Cs", "2a", 0, 0, 0], ["Ag", "4h", 0, 0.3677, 0.5], ["La", "2b", 0, 0.5, 0], ["Br", "4i", 0.2831, 0, 0.6836], ["Br", "8j", 0.1583, 0.3136, 0.7991]], "relaxed_in": "r²SCAN+rVV10", "starting_structure": "a calculated one from the Alexandria database"}, "values": {"filled_shells": {"Cs 5p": {"electrons_per_atom": 6.0, "centre_eV": -7.62, "lower_mark_eV": -7.7, "upper_mark_eV": -7.6}, "Ag 4d": {"electrons_per_atom": 9.9, "centre_eV": -2.46, "lower_mark_eV": -3.6, "upper_mark_eV": -0.9}, "La 5d": {"electrons_per_atom": 1.6, "centre_eV": null, "lower_mark_eV": null, "upper_mark_eV": -1.5}, "La 4f": {"electrons_per_atom": 0.2, "centre_eV": -1.46, "lower_mark_eV": -2.8, "upper_mark_eV": -0.6}, "Br 4p": {"electrons_per_atom": 5.5, "centre_eV": -2.12, "lower_mark_eV": -3.6, "upper_mark_eV": -0.8}}, "shares_within_0.3_eV_of_the_valence_band_top_percent": {"Br 4p": 63, "Ag 4d": 32, "La 4f": 1, "the rest": 5}, "shares_within_0.3_eV_of_the_conduction_band_bottom_percent": {"La 4f": 80, "Br 4p": 3, "La 5d": 1, "the rest": 16}, "shares_of_the_highest_filled_state_percent": {"Br 4p": 66, "Ag 4d": 28, "La 4f": 2, "the rest": 4}, "shares_of_the_lowest_empty_state_percent": {"Br 4p": 10, "Ag 4d": 2, "La 5d": 1, "the rest": 88}}, "ground_state": {"method": "r²SCAN+rVV10", "program": "our DFT code", "energy_above_hull_meV_per_atom": 97, "magnetic_order": "none"}, "notes_on_the_results": {"notes": ["Part of La 5d lies far down, among the s bands, which pull its lower mark down to −13.7 eV, and can pull its centre too, which comes out at −3.67 eV, so neither is given as a value.", "The highest energy at which Cs 5p holds most of the states is −7.53 eV, and the next band begins 3.25 eV above that.", "The remaining notes are on the crystal's structure and ground state.", "The crystal's relaxation began in space group C2/c with 20 atoms in the primitive cell, and ended within 0.03 Å of the higher symmetry of space group C2/m."]}, "run_times": {"this_property": ["Our DFT code, r²SCAN+rVV10 single point with density of states (10 atoms, 4×4×4 k-mesh, 8×8×8 k-mesh for the density of states): 44 s on 16 vCPUs (Intel Xeon)."]}}